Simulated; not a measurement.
{"title": "H₂O replacing CF₃ on (*N)₂(*NH)Si(CF₃), on β-Si₃N₄(0001) with 6.0 NH₂ and 6.0 NH per nm²", "sort": "exchange of an end group", "process": "chemical etching, by neutral molecules or atoms in a vacuum, with no ions, light or solvent", "equation": "(*N)₂(*NH)Si(CF₃) + H₂O(g) → (*N)₂(*NH)Si(OH) + CHF₃(g)", "notation": "A star marks an atom that is bound to the rest of the solid, a dot a dangling bond, and (g) one molecule or atom in the gas.", "surface": "β-Si₃N₄(0001) with 6.0 NH₂ and 6.0 NH per nm². On the reacting Si atom, CF₃ took the place of NH₂.", "molecules": ["H₂O, water"], "series": [{"series": "A molecule breaks one of a surface atom's bonds (the proton's relay: none; the surface: β-Si₃N₄(0001) with 6.0 NH₂ and 6.0 NH per nm²; the site: 1; the bond: to CF₃; the atom's end groups: (CF₃); the atom's bonds to the solid: 3)", "what_changes": "the etchant", "here": "H₂O"}, {"series": "A molecule breaks one of a surface atom's bonds (the etchant: H₂O; the proton's relay: none; the surface: β-Si₃N₄(0001) with 6.0 NH₂ and 6.0 NH per nm²; the site: 1; the atom's bonds to the solid: 3; the kind of bond: an end group's)", "what_changes": "the atom's end groups", "here": "(CF₃), bond to CF₃"}, {"series": "A molecule breaks one of a surface atom's bonds (the etchant: H₂O; the proton's relay: none; the atom's end groups: (CF₃); the atom's bonds to the solid: 3; the kind of bond: an end group's)", "what_changes": "the surface and its site", "here": "β-Si₃N₄(0001) with 6.0 NH₂ and 6.0 NH per nm²; site 1; (*N)₂(*NH)Si(CF₃); bond to CF₃"}], "method": {"slab": "The slab was cut from the bulk crystal, with five atomic planes. Its lowest layers are held at the bulk's places, and their cut bonds are capped with H. Its top was annealed with the learned potential PET-MAD-S 1.6, and r²SCAN+rVV10 then chose among several forms. For this record DFT relaxed all but the 60 held atoms of the slab's 160 (Si₄₅CH₄₃N₆₈F₃), in a periodic cell of 13.16 by 13.16 Å at 120° (1.50 nm²) that is 25 Å high. The cell's sides and the held atoms' places were set beforehand, with our DFT code, another plane-wave PAW code.", "dft": "Plane-wave PAW DFT in VASP 6.6.1, with a cutoff of 500 eV, the Γ point alone, Gaussian smearing of 0.01 eV and a dipole correction. Each gas is one molecule in a box, at the same cutoff. The PAW datasets are VASP's C_GW_new, F_GW_new, H_GW, N_GW_new, O_GW_new and Si, whose projectors are applied in real space on slabs. Structures were converged on r²SCAN+rVV10's own forces, to 0.03 eV/Å unless a doubt says otherwise, by our optimiser, in which a learned potential only chooses the next point. Each energy is then a single point from a fresh start, with its total moment held at a whole number. Where a closed shell on a slab had orbitals that polarise easily, or a narrow gap, a start with opposed moments was tried too, and a triplet if that won, if the gap was narrow or, in r²SCAN+rVV10, if one atom had filled and empty levels close together. A molecule with a small gap was tried at other total moments. Other methods began from r²SCAN+rVV10's moments, and on a slab kept an open shell's total. The lowest state is given, and that search can miss a lower one. The values in HSE06-D3(BJ), rev-vdW-DF2 and RPBE are such single points on r²SCAN+rVV10's structures, and not those methods' own minima or saddles. RPBE has no dispersion term, so can put a state that dispersion binds, as it does a large adsorbed molecule, far too high. Short launches in RPBE start each run, seed its spins, and print the charges of r²SCAN+rVV10's orbitals, which they then hold still. Their energies and forces, of which VASP can warn, aren't used. HSE06's exact exchange is on VASP's coarser grid (PRECFOCK = Fast), which by an estimate puts about 1% of such cases off by 0.02 to 0.05 eV, or over 10% of a small value.", "search": "Paths were searched with the potential PET-MAD (PET-MAD-S 1.6, learned from r²SCAN without spin), with D3(BJ) added. From 1 choice of reacting atoms it relaxed 291 poses with the bonds half made, tried to climb from 13 of them to saddles, and drove the bonds from 30 other starts, and found 13 paths, repeats included. 2 of the lowest paths were then tried in DFT. A path, or another reaction altogether, may exist. Beside those counts, a second search from 26 new starts, with another learned potential, offered DFT one further path. The lowest product was also sought by a second search, from new starts.", "zero_point_terms": "They are harmonic, from the vibrations of 12 atoms at and around the reacting bonds, with all the others held. DFT's are from central differences of 0.03 Å, which soften the turning of an X–H, so that a free H₂'s or HF's reads up to about 200i cm⁻¹. "}, "known_errors": ["Where 17 saddles from the same search were set against experiments, mostly for small molecules on silicon and metals, r²SCAN+rVV10's energy from the gas was off by 0.38 eV on average (70% of their mean size), and too low in 16. Against seven measured activation energies of eliminations from silanes, halodisilanes and germanes in the gas, r²SCAN+rVV10 with zero-point terms was off by 0.18 eV on average (8%), and missed our mark on the changes between like reactions (0.28 eV off, or about 100% of their mean size). On those molecules ωB97M-V (7%) and CCSD(T) (5%) met our marks. The highest step of one atom's removal didn't predict the measured activation energies of eight whole etches of Si and SiO₂, and missed our mark. Three of those, all by halogens or their atoms, had a stage for which no path to a stable product was found, and the other five were off by 0.8 eV on average (about 80%). These checks, and any counts of repeated searches, are from calculations in our DFT code, another code. The quickest 26 of 28 steps that were searched afresh in both codes had the same sort of outcome, though in one a search found only a part of the path. Their r²SCAN+rVV10 barriers and other energies differed by a mean 0.018 eV (under 2%), and by at most 0.05 eV but for two reaction energies (0.13 and 0.28 eV), whose searches probably found different products. The other 2 weren't compared.", "In a random 44 steps with a whole barrier, a harder search from another seed moved that by a mean 0.04 eV (3%), and lowered no highest saddle by over 0.05 eV, but in two it found only a barrier 0.3 or 0.5 eV (5 or 48%) higher. Of eight with a partial or stray path, it lowered one by 1.05 eV (75% of those barriers' mean). Of 11 with no barrier, it gave a saddle in one. ", "Energies are electronic ones, extrapolated to no smearing, with no zero-point, thermal or entropy terms and no spin–orbit coupling. They hold for this slab and coverage, and the slab's size wasn't varied for this case."], "doubts": ["The crystal's own narrow channels run straight through the slab, to its held back."], "reacting_bonds": {"mechanism_searched": "The reacting Si atom gains OH, and the C atom from which it parts gains H.", "where_the_product's_search_began": "directly", "bonds_to_form": ["Si85–O161", "C157–H162"], "bonds_to_break": ["O161–H162", "Si85–C157"]}, "outcome": "No path for this step was found, so the barrier is unknown. The search ended thus: “It reacted in another way first.” The product is the lowest that a separate search with the potential found, relaxed by DFT.", "values": [{"quantity": "barrier", "definition": "No path was found.", "eV": null}, {"quantity": "adsorption energy", "definition": "The energy of the adsorbed complex less that of the reactants apart. It's negative where the gas binds, before it reacts. Only places near the reacting sites were searched.", "eV": {"r²SCAN+rVV10": -0.54, "HSE06-D3(BJ)": -0.47, "rev-vdW-DF2": -0.45, "RPBE": -0.04}, "agreement": "The slab's 3 methods with dispersion agree on the sign, and span 0.09 eV, or 17% of r²SCAN+rVV10's value. RPBE, without dispersion, has the same sign as r²SCAN+rVV10.", "zero_point_term_to_add_eV": {"r²SCAN+rVV10": 0.1}}, {"quantity": "reaction energy", "definition": "The energy of the products apart less that of the reactants apart. It's negative where the step releases energy.", "eV": {"r²SCAN+rVV10": -1.47, "HSE06-D3(BJ)": -1.56, "rev-vdW-DF2": -1.42, "RPBE": -1.67}, "agreement": "The slab's 3 methods with dispersion agree on the sign, and span 0.14 eV, or 10% of r²SCAN+rVV10's value. RPBE, without dispersion, has the same sign as r²SCAN+rVV10.", "zero_point_term_to_add_eV": {"r²SCAN+rVV10": 0.13}}], "states": {"about": "All of these are r²SCAN+rVV10's, unless a key names another method. An atom's number is its place in the cell, and a bonded neighbour is any atom within about 1.3 times the sum of the covalent radii, which at a saddle can be a mere contact. Energies count from the surface before the step, with any arriving gas far away. Stiff vibrations are the harmonic ones above 1300 cm⁻¹, of the atoms around the reacting bonds alone. A slab's gap and edges are those of the whole thin slab at its k-points, surface states and underside included, so they aren't the material's own. Where a molecule has no bound empty level, its LUMO is a state of its box. The dipole is the whole cell's, and is positive where its positive end is on top. Bader's charges are from VASP's smooth valence density, in basins that critic2 found, and in tests lay up to 0.23 e from those of our DFT code (about 6% of Si's, and 10% of H's). ", "in_order": [{"state": "the surface before the step", "is": "a minimum", "lengths_Å": {"Si85–C157": 1.97}, "stiff_vibrations_per_cm": [3380], "bonded_neighbours_Å": {"Si85": "N99 1.70, N94 1.71, N79 1.72, C157 1.97", "C157": "F160 1.35, F158 1.37, F159 1.38, Si85 1.97"}, "bader_charges_e": {"Si85": 3.03, "C157": 1.24}, "gap_eV": {"r²SCAN+rVV10": 4.0, "HSE06-D3(BJ)": 4.5}, "band_edges_from_the_vacuum_eV": {"r²SCAN+rVV10": {"highest_filled": -4.63, "lowest_empty": -0.63}, "HSE06-D3(BJ)": {"highest_filled": -5.23, "lowest_empty": -0.74}}, "dipole_e_Å": 0.43}, {"state": "the arriving gas", "is": "a molecule of H₂O", "lengths_Å": {"O161–H162": 0.96}, "stiff_vibrations_per_cm": [1629, 3778, 3882], "bonded_neighbours_Å": {"O161": "H162 0.96, H163 0.96", "H162": "O161 0.96"}, "bader_charges_e": {"O161": -1.25, "H162": 0.62}, "homo_lumo_gap_eV": {"r²SCAN+rVV10": 7.19, "HSE06-D3(BJ)": 7.95}}, {"state": "the adsorbed complex", "is": "a minimum off the path, the lowest that was found with the gas whole, which may lie at another site", "energy_eV": -0.54, "lengths_Å": {"O161–H162": 0.98, "H162–N148": 1.9, "H163–N140": 1.92}, "stiff_vibrations_per_cm": [1690, 3383, 3428, 3497], "bonded_neighbours_Å": {"N140": "H146 1.02, H144 1.02, Si89 1.75", "N148": "H154 1.02, H151 1.02, Si91 1.75", "O161": "H162 0.98, H163 0.98", "H162": "O161 0.98", "H163": "O161 0.98"}, "bader_charges_e": {"N140": -1.64, "N148": -1.62, "O161": -1.34, "H162": 0.64, "H163": 0.64, "sum over the atoms from the gas": -0.06}, "gap_eV": {"r²SCAN+rVV10": 4.15, "HSE06-D3(BJ)": 4.69}, "dipole_e_Å": 0.15}, {"state": "the surface after the step", "is": "a minimum", "lengths_Å": {"Si85–O161": 1.64}, "stiff_vibrations_per_cm": [3389, 3434], "bonded_neighbours_Å": {"Si85": "O161 1.64, N99 1.71, N94 1.72, N79 1.74", "O161": "H163 0.98, Si85 1.64"}, "bader_charges_e": {"Si85": 3.13, "O161": -1.5}, "gap_eV": {"r²SCAN+rVV10": 3.91, "HSE06-D3(BJ)": 4.39}, "band_edges_from_the_vacuum_eV": {"r²SCAN+rVV10": {"highest_filled": -4.49, "lowest_empty": -0.58}, "HSE06-D3(BJ)": {"highest_filled": -5.08, "lowest_empty": -0.69}}, "dipole_e_Å": 0.55}, {"state": "the leaving gas", "is": "a molecule of CHF₃", "lengths_Å": {"C157–H162": 1.09}, "stiff_vibrations_per_cm": [1366, 1367, 3103], "bonded_neighbours_Å": {"C157": "H162 1.09, F160 1.34, F159 1.34, F158 1.34", "H162": "C157 1.09"}, "bader_charges_e": {"C157": 1.89, "H162": 0.11}, "homo_lumo_gap_eV": {"r²SCAN+rVV10": 9.82, "HSE06-D3(BJ)": 10.62}}]}, "structures": {"about": "Positions in Å of the reacting groups and the atoms that hold them, with the vacuum along +z. The minima and saddles are r²SCAN+rVV10's. The slab is periodic in its plane, so two bonded atoms may be printed a cell apart.", "the surface before the step": "N79 1.96 1.37 11.55; Si85 1.52 2.23 12.97; N94 2.20 3.80 13.15; N99 -0.17 2.41 12.95; C157 1.84 1.41 14.73; F158 3.07 0.87 15.00; F159 1.70 2.42 15.66; F160 0.93 0.48 15.10", "the surface after the step": "N79 1.95 1.37 11.54; Si85 1.54 2.21 13.01; N94 2.19 3.79 13.18; N99 -0.16 2.42 12.94; O161 2.02 1.35 14.32; H163 1.91 0.40 14.13"}, "run_times": ["relaxations with the learned potential PET-MAD and D3(BJ) (160 atoms): 101 s on 8 vCPUs (AMD EPYC).", "r²SCAN+rVV10 relaxation in VASP, with the learned potential PET-MAD choosing the steps (160 atoms): 611 s on 16 vCPUs (AMD EPYC).", "r²SCAN+rVV10 single point in VASP, after a rough start in RPBE, 12 runs (158 to 163 atoms): 270 to 489 s each on 32 vCPUs (AMD EPYC, Intel Xeon).", "search for the step's paths with the learned potential PET-MAD and D3(BJ), 2 runs (163 atoms): 9,081 to 12,754 s each on 16 vCPUs (AMD EPYC).", "starts for a second search with the learned potential PET-MAD and D3(BJ), 2 runs (163 atoms): 357 to 677 s each on 8 vCPUs (AMD EPYC, Intel Xeon).", "searches for saddles and their ends with a learned potential, and not DFT, 2 runs (163 atoms): 203 to 211 s each on one shared H100.", "single points on a second search's paths with the learned potential PET-MAD and D3(BJ), 2 runs (163 atoms): 119 to 231 s each on 4 vCPUs (AMD EPYC, Intel Xeon).", "r²SCAN+rVV10 relaxation in VASP, with the learned potential PET-MAD choosing the steps, 11 runs (158 to 163 atoms): 294 to 1,585 s each on 32 vCPUs (AMD EPYC, Intel Xeon).", "r²SCAN+rVV10 relaxation of a molecule in VASP, with the learned potential PET-MAD choosing the steps, 3 runs (3 to 5 atoms): 79 to 186 s each on 8 vCPUs (AMD EPYC, Intel Xeon).", "r²SCAN+rVV10 single point of a molecule in VASP, after a rough start in RPBE, 3 runs (3 to 5 atoms): 91 to 124 s each on 8 vCPUs (AMD EPYC, Intel Xeon).", "r²SCAN+rVV10 search for saddles and their ends in VASP, with the learned potential PET-MAD choosing the steps, 2 runs (163 atoms): 16,427 to 27,312 s each on 32 vCPUs (Intel Xeon).", "search for the lowest product with the learned potential PET-MAD and D3(BJ) (163 atoms): 402 s on 16 vCPUs (Intel Xeon).", "first guesses at the step's saddles with the learned potential PET-MAD and D3(BJ) (163 atoms): 421 s on 16 vCPUs (Intel Xeon).", "relaxations with a learned potential, and not DFT (158 atoms): 26 s on one shared H100.", "checks of the proposed structures with the learned potential PET-MAD and D3(BJ) (163 atoms): 66 s on 8 vCPUs (Intel Xeon).", "rev-vdW-DF2 single point of a molecule in VASP, after a rough start in RPBE, 2 runs (3 to 5 atoms): 32 to 38 s each on 8 vCPUs (AMD EPYC, Intel Xeon).", "RPBE single point of a molecule in VASP, after a rough start in RPBE, 2 runs (3 to 5 atoms): 18 to 19 s each on 8 vCPUs (AMD EPYC, Intel Xeon).", "HSE06-D3(BJ) single point of a molecule in VASP, after a rough start in RPBE, 2 runs (3 to 5 atoms): 25 to 31 s each on 8 vCPUs (AMD EPYC, Intel Xeon).", "rev-vdW-DF2 single point in VASP, after a rough start in RPBE, 4 runs (158 to 163 atoms): 199 to 296 s each on 16 vCPUs (AMD EPYC, Intel Xeon).", "RPBE single point in VASP, after a rough start in RPBE, 4 runs (158 to 163 atoms): 144 to 260 s each on 16 vCPUs (AMD EPYC, Intel Xeon).", "HSE06-D3(BJ) single point in VASP, after a rough start in RPBE, 4 runs (158 to 163 atoms): 602 to 667 s each on 32 vCPUs (AMD EPYC, Intel Xeon).", "r²SCAN+rVV10 force constants by finite differences in VASP, 4 runs (158 to 163 atoms): 3,169 to 13,604 s each on 32 vCPUs (AMD EPYC, Intel Xeon).", "r²SCAN+rVV10 force constants by finite differences in VASP, 2 runs (3 to 5 atoms): 425 to 453 s each on 8 vCPUs (AMD EPYC, Intel Xeon)."]}